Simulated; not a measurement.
{"formula": "TiCr3Ge2C2", "space_group": "P3m1", "property": "plasma frequency and Fermi velocity", "method": {"name": "r²SCAN", "program": "The DFT code and BoltzTraP2 26.3.1", "known_error": "In our tests on 28 metals, its plasma frequencies missed the measured ones by 13% in the median and were mostly too high, most of all in the magnets Fe and FeSn, at 1.7 and 2.6 times the measured."}, "notes": ["BoltzTraP2 interpolated the bands from 231 irreducible k-points. The sums over the Fermi surface are at 300 K, without spin–orbit coupling. The plasma frequency is Drude's, unscreened. All electrons are taken to have one mean free path λ, which isn't calculated. Correlations that make electrons heavier are left out.", "These are the figures of the magnetic order that is given, and can change much with that order.", "The remaining notes are on the crystal's structure and ground state.", "r²SCAN puts the magnetic metals Cr, Fe and Co too low in energy beside many of their compounds, so one that has been made can seem unstable, most of all where that element is among its competing phases.", "r²SCAN can give a metal moments that are too large, or that the real one lacks, and can choose the wrong order."], "structure": {"cell": {"a": 3.037, "c": 12.308}, "sites": [["Ti", "1a", 0, 0, 0], ["Cr", "1a", 0, 0, 0.3326], ["Cr", "1b", "1/3", "2/3", 0.4979], ["Cr", "1b", "1/3", "2/3", 0.822], ["Ge", "1a", 0, 0, 0.6603], ["Ge", "1b", "1/3", "2/3", 0.1687], ["C", "1c", "2/3", "1/3", 0.4158], ["C", "1c", "2/3", "1/3", 0.9021]], "relaxed_in": "r²SCAN", "starting_structure": "a calculated one, made by putting other elements into a structure from the Materials Project or the Crystallography Open Database and relaxing it with the learned potential PET-OMat"}, "values": {"plasma_frequency_eV": 3.35, "rms_fermi_velocity_1e5_m_per_s": 3.22, "resistivity_times_mean_free_path_1e-16_ohm_m2": 16.4, "lowest_plasma_frequency_eV": 2.46, "highest_plasma_frequency_eV": 3.72, "resistivity_times_mean_free_path_along_best_axis_1e-16_ohm_m2": 13.0, "resistivity_times_mean_free_path_along_worst_axis_1e-16_ohm_m2": 35.5, "spin_polarisation_of_current_percent": 16}, "ground_state": {"method": "r²SCAN", "program": "dft", "energy_above_hull_meV_per_atom": 15, "magnetic_order": "ferrimagnetic"}, "notes_on_the_results": {"notes": ["The plasma frequency is 3.72 eV in the ab plane and 2.46 along c, with a root mean square of 3.35.", "The resistivity times λ is 13.0 × 10⁻¹⁶ Ω m² in the ab plane and 35.5 along c, with a harmonic mean of 16.4.", "The mean plasma frequency is 2.55 eV for the majority spin and 2.17 eV for the minority spin, which add in squares. In these sums the two spins have 0.26 and 0.25 states per eV and atom, with root-mean-square velocities of 3.42 and 3.00 × 10⁵ m/s. With one relaxation time, the current's spin polarisation is 16%, in favour of the majority spin."]}, "run_times": {"this_property": ["r²SCAN single point with band energies, 3 runs (8 atoms, 1,024 k-points, spin-polarised): from 20 s (bands at 100 k-points) to 26 s (bands at 320 k-points) on 16 vCPUs (AMD EPYC), summing to 69 s.", "BoltzTraP2, band interpolation and Boltzmann transport, 2 runs (8 atoms): 6 s (11 bands, 100 irreducible k-points) and 9 s (12 bands, 231 irreducible k-points) on 4 vCPUs (AMD EPYC).", "Together these used 19 vCPU-minutes."]}}